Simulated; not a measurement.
{"material": "amorphous Al₇₆Zr₁₉Ti₅ oxide", "nominal_atomic_percent": {"Al": 29.01, "O": 61.83, "Ti": 1.91, "Zr": 7.25}, "how_its_cells_were_made": "The learned potential PET-MAD-S 1.6 cooled 6 melts of about 99 atoms (starting temperature 3000 to 3200 K) at 66 to 70 K/ps, with its pressure corrected to DFT's, to 45% of their starting temperature, and then to 300 K in a few ps. VASP, in r²SCAN+rVV10 without spin, then relaxed each glass's atoms and volume at 0 K. Springs kept the hot anions from pairing. So fast a quench leaves more disorder than a real glass has, and the composition may really crystallise or unmix.", "cell": "Number 4 of 6. One cell's values scatter about the glass's.", "atoms_in_the_cell": {"Al": 28, "O": 60, "Ti": 2, "Zr": 7}, "structure": {"method": "A learned potential's quench, last relaxed in r²SCAN+rVV10 by our DFT code.", "cubic_cell_side_angstrom": 10.251, "positions_angstrom": {"Al": [[0.34, 9.8, 2.67], [3.61, 2.51, 3.29], [4.07, 0.7, 5.89], [1.62, 8.86, 9.66], [8.35, 3.14, 9.08], [9.2, 8.39, 0.04], [6.68, 5.33, 7.02], [0.24, 1.04, 10.2], [2.08, 1.56, 8.07], [2.01, 6.59, 1.09], [6.59, 9.33, 1.67], [6.76, 6.49, 2.23], [8.08, 1.2, 3.57], [6.7, 2.12, 6.13], [3.69, 5.19, 6.35], [2.99, 2.65, 0.64], [6.91, 6.04, 9.84], [3.03, 8.24, 6.65], [0.04, 3.77, 1.19], [5.48, 4.58, 4.28], [10.1, 5.94, 9.55], [4.56, 4.83, 1.62], [4.43, 7.92, 0.5], [3.75, 10.12, 2.74], [7.65, 0.39, 9.22], [2.07, 8.06, 3.78], [7.97, 9.58, 6.05], [9.33, 7.13, 4.18]], "O": [[6.66, 3.55, 5.15], [4.1, 6.91, 6.42], [8.61, 3.32, 0.67], [2.02, 2.55, 4.22], [7.95, 2.88, 3.11], [7.38, 2.44, 7.68], [1.96, 4.92, 6.25], [3.27, 2.4, 9.03], [9.68, 9.0, 8.72], [7.44, 0.83, 5.18], [4.24, 0.96, 4.16], [6.57, 6.78, 8.11], [3.82, 4.42, 4.76], [4.29, 9.43, 6.7], [0.05, 4.11, 2.89], [4.73, 3.46, 0.37], [6.51, 1.65, 9.92], [5.08, 1.8, 6.78], [6.94, 4.44, 8.96], [6.15, 5.94, 5.34], [9.82, 3.13, 5.33], [0.58, 7.5, 0.1], [10.25, 5.74, 4.86], [7.03, 0.7, 2.27], [2.06, 6.48, 2.93], [9.69, 4.28, 8.86], [9.08, 1.43, 9.29], [3.76, 6.16, 0.7], [7.16, 9.75, 7.74], [4.8, 8.55, 9.11], [4.85, 9.37, 1.56], [2.7, 8.34, 0.7], [6.17, 7.32, 0.72], [7.7, 9.37, 0.26], [2.41, 0.85, 6.47], [8.56, 6.65, 10.17], [1.09, 2.43, 0.65], [2.03, 9.74, 3.1], [6.4, 8.63, 5.66], [1.69, 8.18, 5.51], [0.93, 5.18, 0.53], [2.02, 8.32, 8.04], [6.76, 8.16, 3.07], [5.25, 5.95, 3.07], [1.58, 0.36, 9.27], [9.74, 10.24, 6.31], [3.93, 8.39, 3.93], [9.77, 0.76, 3.63], [6.54, 4.98, 1.2], [8.84, 8.01, 5.62], [0.07, 8.17, 3.23], [5.26, 3.37, 2.89], [8.21, 6.08, 3.24], [10.19, 9.87, 0.98], [3.46, 1.42, 1.83], [4.98, 4.53, 7.37], [2.95, 3.94, 2.15], [0.13, 6.41, 7.84], [8.33, 4.97, 6.44], [0.82, 2.53, 7.35]], "Ti": [[5.51, 7.59, 4.51], [5.73, 8.43, 7.65]], "Zr": [[8.57, 4.36, 4.35], [0.07, 4.52, 6.93], [5.31, 2.93, 8.64], [6.73, 2.79, 1.44], [1.68, 4.64, 3.99], [0.14, 8.28, 7.02], [0.67, 1.47, 5.46]]}}, "density": {"method": "The volume that VASP's r²SCAN+rVV10 gave after the learned potential's quench.", "known_error": "It was 4% from the measured density (root mean square) in 45 oxide glasses and dense films.", "g_per_cm3": 3.78}, "thermal_conductivity": {"method": "Calculated by the harmonic theory of Allen and Feldman, in r²SCAN+rVV10 without spin, by our plane-wave PAW DFT code. That relaxed the cell's atoms again at its volume, to 0.003 eV/Å, and found its force constants by perturbation theory, at 500 eV and Γ. They were interpolated to 4×4×4 wavevectors, with the long-ranged forces of the Born charges. A mode's diffusivity sums its couplings to the others by the heat flux, and we gave that sum's delta function a Gaussian's standard deviation of 1.5 meV, which is four spacings of the lower half of the modes. The modes have Bose–Einstein statistics, and the structure is frozen at every temperature. Anharmonicity, the long free paths of sound waves, any electrons' heat and a film's interfaces are left out.", "known_error": "It usually reads low, and it failed its check on films. For about 55 bulk oxide glasses at room temperature, it gave a median 0.8 of the measured value, and 0.65 to 1.1 for eight in ten. About a quarter of those were measured as diffusivities, which we multiplied by our own heat capacities. For 19 oxide and nitride films the median was 0.8 too, but that range was 0.5 to 1.6, and it predicted the changes between one laboratory's films no better than assuming none. In–Zn and In–Ga–Zn oxides read 0.45 to 0.75, and no oxide of Hf or Zr could be checked. Other temperatures are nearly unchecked, and the cold values can be much lower still, as Si₃N₄'s was at 100 K.", "cautions": ["Some of these results are doubtful; see the notes after them."], "at_300_k_w_per_m_k": 1.41, "along_x_y_and_z_at_300_k_w_per_m_k": [1.41, 1.41, 1.4], "by_temperature_w_per_m_k": {"100 K": 0.548, "150 K": 0.859, "200 K": 1.1, "250 K": 1.28, "300 K": 1.41, "400 K": 1.57, "500 K": 1.67, "600 K": 1.73}, "notes_on_the_results": {"cautions": ["In this cell, halving or doubling the Gaussian changes the value at 100 K by 12%."]}}, "dielectric_response": {"method": "Perturbation theory in r²SCAN+rVV10 by our DFT code, on a shifted 2×2×2 mesh, with the ions' part from the harmonic modes at Γ. One soft mode can dominate that part in a cell.", "known_error": "These weren't themselves checked against measurements. In 356 oxide cells both constants were a median 2% above those of a method in VASP, whose static constant erred by about 25% against measured oxides. That one was 1.6 to 1.8 times too high for five of nine films with much La or Zr, and only 0.4 to 0.6 of the four highest measured constants, those of Nb₂O₅, SrTa₂O₆, LaLuO₃ and a bismuth borate.", "electronic_dielectric_constant": 3.36, "static_dielectric_constant": 19.2, "mean_born_charges_e": {"Al": 2.91, "O": -2.05, "Ti": 4.22, "Zr": 4.72}}, "run_times": ["r²SCAN+rVV10 relaxation, perturbation theory with a field and Allen–Feldman sums in our DFT code (97 atoms): 367 s on 16 vCPUs (AMD EPYC)."]}